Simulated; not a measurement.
{"formula": "Ni2MnTe6", "space_group": "C2/m", "property": "magnetic ground state among collinear orders", "method": {"name": "r²SCAN+rVV10", "program": "dft", "known_error": "On metals of V to Ni other than oxides and halides in our tests, it told rightly whether a magnet has a net moment or is an antiferromagnet in 82 of 96, made strong magnets' net moments 14% too large on average, and gave moments to 13 of 22 that have no magnetic order. Its competing phases and elements may have used any of our builds. Put on one zero, their energies agreed within 0.13 meV per atom in nine of ten, but about one magnetic run in fifty ended in another state."}, "notes": ["The moments are spins alone, and a site's is that within a sphere whose radius is about 0.4 of its atom's shortest bond.", "A label such as Te1 counts that element's sites, in the structure's order.", "The values with spin–orbit coupling rest on a further run, with no atom moved and the spins started along c. All the others leave it out.", "Plain r²SCAN's moments in the antiferromagnetic metals that we tested were about right where the measured ones are large, but 1 to 2 μB too high where those are about 2 μB or less. Plain r²SCAN also gives moments, small or large, to many metals that have no magnetic order."], "caution": "Some of these results are doubtful; see the notes after them.", "values": {"magnetic_order": "antiferromagnetic", "kind_of_order_is_decided_in_this_method": false, "net_moment_μB_per_formula_unit": 0.0, "site_moments_μB": {"Ni": [0.14, -0.14], "Mn": [3.63, -3.63], "Te1": [0.06, -0.06], "Te3": [0.11, -0.11]}, "with_spin_orbit": {"sizes_of_spin_moments_μB": {"Mn": 3.64}}, "without_it_on_the_same_k_points": {"sizes_of_spin_moments_μB": {"Mn": 3.63}}, "list_of_orders": [{"order": "the ground state's order (spins opposed in none of the Mn–Mn pairs at 3.81 Å, all at 6.33 Å and all at 10.03 Å)", "energy_meV_per_magnetic_atom": -1.3}, {"order": "parallel spins", "energy_meV_per_magnetic_atom": 0}, {"order": "spins opposed in none of the Mn–Mn pairs at 3.81 Å, none at 6.33 Å and all at 10.03 Å", "energy_meV_per_magnetic_atom": 3.5}, {"order": "spins opposed in none of the Mn–Mn pairs at 3.81 Å, half at 6.33 Å and none at 10.03 Å", "energy_meV_per_magnetic_atom": 6.1}, {"order": "spins opposed in all of the Mn–Mn pairs at 3.81 Å, half at 6.33 Å and half at 10.03 Å", "energy_meV_per_magnetic_atom": 24}]}, "structure": {"cell": {"a": 12.096, "b": 3.794, "c": 10.676, "beta": 114.11}, "sites": [["Ni", "4i", 0.333, 0, 0.6653], ["Mn", "2a", 0, 0, 0], ["Te", "4i", 0.009, 0, 0.257], ["Te", "4i", 0.3213, 0, 0.4214], ["Te", "4i", 0.3268, 0, 0.9042]], "relaxed_in": "r²SCAN+rVV10", "starting_structure": "a calculated one from the Alexandria database"}, "ground_state": {"method": "r²SCAN+rVV10", "program": "dft", "energy_above_hull_meV_per_atom": 37}, "notes_on_the_results": {"notes": ["A second start reached a lower form with another magnetic state, so the kind of order isn't decided.", "By their coarse meshes of k-points, the list's energies can be several meV off.", "Started from a learned potential's guess instead, DFT relaxes the crystal into another form, with space group C2/m and 24.02 Å³ per atom, which is 7 meV per atom lower, and which the energy above the hull doesn't count. That form is ferromagnetic, with moments of up to 3.54 μB within atomic spheres.", "The magnetic order is undecided, since the lowest states are too close to rank with confidence. One of them has a net moment of 3.6 μB per formula unit, and the values are for another. Spins are parallel out to 3.79 Å, and opposed in all of the Mn–Mn pairs at 6.34 Å and in none at 7.59 Å. The spins form alternating (100) layers, 5.5 Å apart.", "This is the lowest state found from six collinear starts. The list's distances and energies, per Mn, are from rougher runs with fewer k-points, on the structure relaxed from parallel spins. With the two compared states relaxed and with the full k-points, this state lies 3.6 meV per Mn below parallel spins. The list leaves out further states, from +15.6 up."]}}